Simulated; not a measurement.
{"formula": "Y6C2Te3Se", "space_group": "C2/m", "property": "orbital make-up of the electronic states", "method": {"name": "r²SCAN, with Löwdin's projections of the states", "program": "our DFT code", "known_error": "In our tests on 61 crystals, our DFT code and VASP agreed within 0.05 eV on a centre and 1 point on a share nine times in ten, but another choice of orbitals often changes a share by 10 to 60% of itself, and typically moves a centre by 0.1 eV, or by 0.3 for an early metal's d and 0.7 for a metal's p."}, "notes": ["Our DFT code projects the states on free atoms' orbitals, made orthogonal by Löwdin's method, and our own script averages over energy, so counts and shares are approximate.", "A shell's centre is the mean energy of the middle 80% of its filled states, over all its element's atoms, and its marks are the means around their 10% and 90% points. Its count includes its share of the bonds, so a formally empty shell has one too.", "Energies are from the Fermi level, and states are counted down to −17 eV. A shell may have gaps between its marks, so its centre is a mean and needn't be a level. Weight in a distant band can pull a mark far out, and the centre too.", "Densities of states are of both spins, and are converged to about 5%, except beside narrow peaks and in dips. Those at the Fermi level are averaged over about 0.1 eV, so beside a steep edge they take in its tail.", "The rest of the states lies in shells that aren't named, such as most elements' outer s, or in no orbital, as between the atoms. Most metals' empty p shells aren't projected on, so their neighbours' counts and shares take in part of that weight.", "The d shell of Y is wide enough to take in part of the neighbours' states, so its weight in the filled states and at the Fermi level can be too high.", "These states are calculated without spin–orbit coupling, which would split Se 4p and Te 5p."], "structure": {"cell": {"a": 18.029, "b": 3.944, "c": 8.38, "beta": 105.98}, "sites": [["Y", "4i", 0.172, 0, 0.6392], ["Y", "4i", 0.1816, 0, 0.0519], ["Y", "4i", 0.4703, 0, 0.2437], ["C", "4i", 0.3296, 0, 0.164], ["Te", "2a", 0, 0, 0], ["Te", "4i", 0.342, 0, 0.6657], ["Se", "2c", 0, 0, 0.5]], "relaxed_in": "r²SCAN", "starting_structure": "a calculated one from the Alexandria database"}, "values": {"filled_shells": {"Y 4d": {"electrons_per_atom": 2.0, "centre_eV": null, "lower_mark_eV": null, "upper_mark_eV": -0.6}, "C 2p": {"electrons_per_atom": 3.4, "centre_eV": -2.13, "lower_mark_eV": -3.0, "upper_mark_eV": -1.7}, "Te 5s": {"electrons_per_atom": 1.6, "centre_eV": -12.02, "lower_mark_eV": -12.7, "upper_mark_eV": -11.0}, "Te 5p": {"electrons_per_atom": 4.6, "centre_eV": -3.61, "lower_mark_eV": -5.1, "upper_mark_eV": -2.0}, "Se 4p": {"electrons_per_atom": 4.6, "centre_eV": -4.79, "lower_mark_eV": -5.7, "upper_mark_eV": -3.3}}, "states_at_the_fermi_level_per_eV_per_atom": 0.4, "mean_states_per_eV_per_atom_in_ranges_from_the_fermi_level": {"−1.5 to 0 eV": 0.14, "−0.3 to 0 eV": 0.33, "0 to 0.3 eV": 0.33, "0 to 1.5 eV": 0.38}, "shares_at_the_fermi_level_percent": {"Y 4d": 87, "Te 5p": 4, "C 2p": 3, "Se 4p": 1, "the rest": 4}, "states_at_the_fermi_level_per_eV_per_atom_of_its_element": {"Y 4d": 0.7, "C 2p": 0.071, "Te 5s": 0.006, "Te 5p": 0.071, "Se 4p": 0.048}}, "ground_state": {"method": "r²SCAN", "program": "our DFT code", "energy_above_hull_meV_per_atom": 0, "magnetic_order": "none"}, "notes_on_the_results": {"notes": ["Part of Y 4d lies far down, among the s bands, which pull its lower mark down to −9.2 eV, and can pull its centre too, which comes out at −3.26 eV, so neither is given as a value.", "Within 1.5 eV of the Fermi level the density of states, per eV and atom and averaged over about 0.1 eV, is highest (0.76) at +1.45 eV. Within 1.5 eV of the Fermi level it is lowest (0.031) at −0.95 eV."]}, "run_times": {"this_property": ["Our DFT code, r²SCAN single point with density of states (12 atoms, 405 k-points, 2,312-point k-mesh for the density of states): 83 s on 16 vCPUs (AMD EPYC)."]}}